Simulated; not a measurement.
{"formula": "Ba2SnTeSe5", "space_group": "Cmc2_1", "property": "Mössbauer parameters", "of": {"nucleus": "119Sn"}, "method": {"name": "r²SCAN+rVV10", "program": "dft", "known_error": "In our tests its isomer shifts missed 27 measured ones by 0.12 mm/s on average, and its splittings were typically a quarter off, and too large for tin(II)."}, "notes": ["The parameters are for atoms at rest. Velocities are for the γ ray of 23.87 keV. The splitting has the sign of eQVzz, for the excited level's tabulated quadrupole moment Q of −132 mb (Stone, IAEA, INDC(NDS)-0833, 2021).", "The isomer shift is against CaSnO₃ or SnO₂, from the density at the nucleus by a straight line that is fitted to the measured shifts of 27 sites. How well it ranks similar crystals hasn't been tested.", "Spin–orbit coupling is left out, which can move the gradients at and beside Sn and Te. In our tests it moved some heavy elements' by next to nothing, and Bi's in Bi₂Se₃ by over half.", "Where the asymmetry is near 1, the signs and Vzz's axis say little."], "caution": "The crystal's structure or ground state is in some doubt; see the notes after the results.", "structure": {"cell": {"a": 4.782, "b": 18.131, "c": 12.909}, "sites": [["Ba", "4a", 0, 0.1084, 0], ["Ba", "4a", 0, 0.1337, 0.366], ["Sn", "4a", 0, 0.4404, 0.2591], ["Te", "4a", 0, 0.2158, 0.6445], ["Se", "4a", 0, 0.0329, 0.6758], ["Se", "4a", 0, 0.29, 0.0486], ["Se", "4a", 0, 0.3158, 0.3538], ["Se", "4a", 0, 0.3552, 0.6806], ["Se", "4a", 0, 0.4837, 0.9283]], "relaxed_in": "r²SCAN+rVV10", "starting_structure": "a calculated one from the Alexandria database"}, "values": {"sites": {"Sn": {"isomer_shift_mm_per_s": 2.18, "quadrupole_splitting_mm_per_s": 0.68, "Vzz_1e21_V_per_m2": -7.25, "asymmetry": 0.91, "Vzz_axis": "at 46° to its shortest bond (to Se)"}}}, "ground_state": {"method": "r²SCAN+rVV10", "program": "dft", "energy_above_hull_meV_per_atom": 72, "magnetic_order": "none"}, "notes_on_the_results": {"notes": ["By Löwdin's projections, Sn's valence shell holds 1.43 s and 2.06 p electrons, of which the p orbital along the axis of Vzz holds 0.73 electrons, and the two across it 0.66 each on average. These counts move charge from anions to cations, so they compare only between sites with like neighbours, and to about 0.03 electron. In our tests an imbalance of under 0.2 electron followed the gradient poorly. In a few test crystals an s electron was worth about +3.6 mm/s of shift, and a p electron −0.4.", "The remaining notes are on the crystal's structure and ground state.", "The crystal's relaxation moved far from the starting structure."]}, "run_times": {"this_property": ["r²SCAN+rVV10 single point with electric field gradients, 2 runs (18 atoms): 52 s (180 k-points) and 75 s (432 k-points) on 16 vCPUs (AMD EPYC).", "r²SCAN+rVV10 single point (18 atoms, 180 k-points): 80 s on 16 vCPUs (AMD EPYC).", "Together these used 55 vCPU-minutes."]}}